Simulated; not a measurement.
{"material": "amorphous Sb₁₆Te₆₄Se₂₀", "nominal_atomic_percent": {"Sb": 16.0, "Se": 20.0, "Te": 64.0}, "how_its_cells_were_made": "A learned potential (a NEP) cooled 6 melts of about 100 atoms (starting temperature 1200 K) at 0.7 K/ps, under 0.3 GPa, and another, PET-MAD, annealed them. VASP, in r²SCAN+rVV10 without spin, then relaxed each glass's atoms and volume at 0 K. The melts were cooled under a load, which was chosen to bring six trial glasses near their measured densities. So fast a quench leaves more disorder than a real glass has, and the composition may really crystallise or unmix.", "cell": "Number 2 of 6. One cell's values scatter about the glass's.", "atoms_in_the_cell": {"Sb": 16, "Se": 20, "Te": 64}, "structure": {"method": "A learned potential's quench, last relaxed in r²SCAN+rVV10 by our DFT code.", "cubic_cell_side_angstrom": 15.102, "positions_angstrom": {"Sb": [[3.67, 1.93, 14.86], [1.17, 4.22, 8.42], [4.14, 5.63, 13.73], [7.64, 12.05, 4.34], [3.09, 7.86, 10.39], [12.97, 13.61, 8.29], [7.54, 8.12, 9.64], [9.2, 5.6, 1.19], [5.35, 10.33, 7.28], [10.86, 6.17, 5.57], [7.04, 7.07, 4.33], [0.77, 5.15, 12.13], [10.63, 6.22, 9.6], [11.68, 13.2, 4.38], [8.82, 3.39, 7.8], [14.61, 5.25, 4.71]], "Se": [[12.28, 14.13, 10.79], [14.3, 3.63, 6.82], [9.43, 7.63, 3.56], [9.66, 8.08, 7.99], [5.58, 7.78, 7.92], [3.44, 4.66, 11.42], [4.41, 13.05, 4.65], [11.63, 0.82, 7.94], [8.25, 5.09, 9.79], [8.52, 4.67, 5.54], [0.14, 6.18, 9.77], [5.31, 8.29, 11.82], [5.74, 3.47, 14.25], [10.03, 11.41, 3.47], [4.07, 1.97, 8.59], [12.71, 13.84, 2.02], [12.18, 4.79, 3.79], [4.12, 10.91, 14.55], [7.55, 9.92, 5.82], [11.28, 4.38, 7.84]], "Te": [[14.86, 9.71, 0.84], [2.77, 13.84, 12.21], [13.82, 7.26, 6.48], [10.61, 12.01, 7.65], [12.86, 5.79, 0.44], [8.87, 14.08, 1.58], [6.15, 14.53, 13.55], [6.54, 5.18, 2.16], [8.92, 14.23, 10.35], [10.73, 8.7, 0.07], [3.27, 9.17, 5.49], [14.53, 2.48, 10.73], [5.58, 9.0, 2.54], [1.32, 14.67, 2.88], [8.8, 5.02, 13.49], [4.95, 1.19, 2.43], [9.22, 7.68, 12.8], [4.24, 4.48, 5.39], [5.99, 0.3, 9.24], [13.77, 3.17, 0.46], [6.19, 0.46, 5.9], [11.32, 2.15, 14.87], [5.36, 4.03, 7.87], [12.66, 9.33, 2.4], [14.64, 14.28, 11.79], [15.01, 11.36, 11.95], [12.59, 10.19, 13.48], [5.89, 12.38, 0.61], [0.86, 14.11, 9.24], [6.17, 1.8, 11.65], [11.22, 1.54, 5.55], [1.01, 9.86, 7.88], [0.81, 13.15, 6.31], [13.84, 10.53, 9.6], [1.74, 7.8, 12.95], [12.02, 9.79, 6.65], [0.15, 0.92, 6.5], [8.28, 10.73, 0.37], [13.0, 6.15, 12.75], [2.7, 1.66, 4.1], [12.22, 3.7, 11.6], [7.79, 1.11, 0.21], [9.79, 2.81, 1.96], [3.57, 7.02, 1.93], [7.45, 10.96, 9.56], [9.15, 1.64, 11.32], [11.1, 13.1, 0.17], [8.79, 12.63, 12.72], [2.23, 6.13, 6.49], [2.44, 13.12, 14.89], [2.78, 11.32, 3.75], [13.65, 11.06, 4.73], [10.5, 10.65, 11.61], [5.66, 10.81, 11.88], [6.77, 2.58, 4.08], [3.46, 13.52, 7.07], [2.2, 4.34, 0.29], [13.71, 0.95, 4.2], [6.9, 8.31, 0.11], [3.02, 1.54, 11.94], [2.97, 10.62, 9.69], [0.77, 0.48, 0.36], [8.4, 13.93, 6.3], [1.21, 8.19, 2.78]]}}, "density": {"method": "The volume that VASP's r²SCAN+rVV10 gave after the learned potential's quench.", "known_error": "It was about 4% under the measured density in 32 chalcogenide glasses and films.", "g_per_cm3": 5.64}, "thermal_conductivity": {"method": "Calculated by the harmonic theory of Allen and Feldman, in r²SCAN+rVV10 without spin, by our plane-wave PAW DFT code. That relaxed the cell's atoms again at its volume, to 0.003 eV/Å, and found its force constants by perturbation theory, at 300 eV and Γ. They were interpolated to 4×4×4 wavevectors. The long-ranged forces of the Born charges are left out in this cell, where the filled and empty levels at that k-point, which may be a defect's, lie within 0.5 eV, and the levels there are smeared by 0.05 eV. A mode's diffusivity sums its couplings to the others by the heat flux, and we gave that sum's delta function a Gaussian's standard deviation of 0.27 meV, which is four spacings of the lower half of the modes. The modes have Bose–Einstein statistics, and the structure is frozen at every temperature. Anharmonicity, the long free paths of sound waves, any electrons' heat and a film's interfaces are left out.", "known_error": "It usually reads low, and it failed its check on changes. For about 35 chalcogenide glasses and films at room temperature, it gave a median of about 0.75 of the measured value, and 0.6 to 1.15 for eight in ten. Most bulk selenides read about 0.7, as did Ge₂Sb₂Te₅, the best-measured film, while one laboratory's films and two Te-rich glasses mostly read high. It followed the changes among bulk Ge–Ga–Se glasses, but among like tellurides it did worse than assuming none. Other temperatures are unchecked, and many such glasses soften or crystallise below 600 K.", "cautions": ["Some of these results are doubtful; see the notes after them."], "at_300_k_w_per_m_k": 0.139, "along_x_y_and_z_at_300_k_w_per_m_k": [0.148, 0.144, 0.125], "by_temperature_w_per_m_k": {"100 K": 0.131, "150 K": 0.136, "200 K": 0.138, "250 K": 0.139, "300 K": 0.139, "400 K": 0.14, "500 K": 0.14, "600 K": 0.14}, "notes_on_the_results": {"cautions": ["In this cell, some interpolated modes away from Γ are imaginary, and are left out.", "In this cell, halving or doubling the Gaussian changes the value at 300 K by 12%.", "In this cell, halving or doubling the Gaussian changes the value at 100 K by 13%."]}}, "run_times": ["r²SCAN+rVV10 relaxation, perturbation theory and Allen–Feldman sums in our DFT code (100 atoms): 3,365 s on 16 vCPUs (AMD EPYC)."]}